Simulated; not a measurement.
{"formula": "RbPdPbBi", "space_group": "R3m", "property": "band gap", "method": {"name": "HSE06, without phonons or spin–orbit coupling, but for the values that name the coupling", "program": "dft", "known_error": "In our tests HSE06 closed several narrow gaps, of up to 0.3 eV, and an optical one of 0.75 eV. A zero can also be false where the real crystal has a lower symmetry."}, "values": {"band_gap_eV": 0.0, "band_gap_with_spin_orbit_eV": 0.0}, "structure": {"cell": {"a": 4.646, "c": 20.992}, "sites": [["Rb", "3a", 0, 0, 0], ["Pd", "3a", 0, 0, 0.1765], ["Pb", "3a", 0, 0, 0.7908], ["Bi", "3a", 0, 0, 0.5465]], "relaxed_in": "r²SCAN+rVV10", "starting_structure": "a calculated one from the Alexandria database"}, "ground_state": {"method": "r²SCAN+rVV10", "program": "dft", "energy_above_hull_meV_per_atom": 43, "band_gap_eV": 0.0, "band_gap_with_spin_orbit_eV": 0.0, "magnetic_order": "none"}, "notes_on_the_results": {"notes": ["When HSE06 is made self-consistent with spin–orbit coupling, there is still no gap."]}, "run_times": {"this_property": ["HSE06 single point with band energies (4 atoms, 108 k-points, bands at 5 k-points): 29 s on 16 vCPUs (Intel Xeon).", "r²SCAN+SOC single point with band energies (4 atoms, 196 k-points, with a search for the band edges over many further k-points): 25 s on 16 vCPUs (Intel Xeon).", "HSE06+SOC single point with band energies (4 atoms, 108 k-points, bands at 3 k-points): 2.6 min on 16 vCPUs (Intel Xeon).", "r²SCAN single point, 2 runs (4 atoms): 4 s (108 k-points) and 22 s (1,568 k-points) on 4 vCPUs (Intel Xeon).", "r²SCAN single point with band energies (4 atoms, 392 k-points, bands at 168 k-points): 31 s on 4 vCPUs (Intel Xeon).", "Together these used 60 vCPU-minutes."]}}